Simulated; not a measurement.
{"formula": "Nb2Rh5Pt5", "space_group": "C2/m", "property": "electric field gradients and quadrupole couplings", "method": {"name": "r²SCAN", "program": "dft", "known_error": "These runs use's own PAW data, which differ from the ground state's."}, "notes": ["The gradients are for atoms at rest. Vzz is the tensor's principal value of largest size. A coupling is the size of eQVzz/h, for the isotope's tabulated quadrupole moment Q (Stone, IAEA, INDC(NDS)-0833, 2021). A site's number counts its element's sites in the structure's order.", "Spin–orbit coupling is left out, which can move the gradients at and beside Pt. In our tests it moved some heavy elements' by next to nothing, and Bi's in Bi₂Se₃ by over half."], "caution": "Some of these results are doubtful; see the notes after them.", "structure": {"cell": {"a": 11.652, "b": 3.89, "c": 8.748, "beta": 115.72}, "sites": [["Nb", "4i", 0.0867, 0, 0.7509], ["Rh", "2a", 0, 0, 0], ["Rh", "4i", 0.1674, 0, 0.5003], ["Rh", "4i", 0.2588, 0, 0.2564], ["Pt", "2d", 0, 0.5, 0.5], ["Pt", "4i", 0.3342, 0, 0.9972], ["Pt", "4i", 0.4185, 0, 0.7481]], "relaxed_in": "r²SCAN", "starting_structure": "a calculated one from the Alexandria database"}, "values": {"sites": {"Nb": {"Vzz_1e21_V_per_m2": 2.65, "asymmetry": 0.13, "isotope": "93Nb", "quadrupole_coupling_size_MHz": 20.5, "highest_NQR_line_MHz": 3.41}, "Rh1": {"Vzz_1e21_V_per_m2": 2.22, "asymmetry": 0.13}, "Rh2": {"Vzz_1e21_V_per_m2": -1.64, "asymmetry": 0.31}, "Rh3": {"Vzz_1e21_V_per_m2": -3.09, "asymmetry": 0.04}, "Pt1": {"Vzz_1e21_V_per_m2": -8.63, "asymmetry": 0.36, "Vzz_axis": "along a"}, "Pt2": {"Vzz_1e21_V_per_m2": -2.56, "asymmetry": 0.54, "Vzz_axis": "at 53° to its shortest bond (to Rh)"}, "Pt3": {"Vzz_1e21_V_per_m2": -4.47, "asymmetry": 0.06, "Vzz_axis": "at 51° to its shortest bond (to Pt)"}}}, "ground_state": {"method": "r²SCAN", "program": "dft", "energy_above_hull_meV_per_atom": 5, "magnetic_order": "none"}, "notes_on_the_results": {"notes": ["By Löwdin's projections in the DFT code, Pt1's d orbitals hold 8.83 electrons, and dxy + dx²−y² − (dxz + dyz)/2 − dz² is +0.01, with z along the axis of Vzz; Pt2's d orbitals hold 8.87 electrons, and dxy + dx²−y² − (dxz + dyz)/2 − dz² is 0.00, with z along the axis of Vzz; Pt3's d orbitals hold 8.90 electrons, and dxy + dx²−y² − (dxz + dyz)/2 − dz² is +0.02, with z along the axis of Vzz. These counts move charge from anions to cations, so they compare only between sites with like neighbours, and to about 0.03 electron. A positive imbalance makes Vzz more positive, but uneven p orbitals, which aren't counted, often outweigh it.", "The gradient at Pt1, Pt2 and Pt3 is what is left of large parts that cancel.", "At Nb, Rh1, Rh2 and Rh3, a coarser mesh of k-points may change the gradient by up to a quarter, or by 0.04 × 10²¹ V/m² where it is small.", "We haven't compared a gradient at Pt1, Pt2 and Pt3 with measurement, so the known error doesn't cover it."]}, "run_times": {"this_property": ["r²SCAN single point with electric field gradients (12 atoms, 1,152 k-points): 79 s on 16 vCPUs (Intel Xeon).", "r²SCAN single point with electric field gradients on a coarser k-mesh as a check (12 atoms, 525 k-points): 88 s on 4 vCPUs (Intel Xeon).", "r²SCAN single point (12 atoms, 525 k-points): 22 s on 16 vCPUs (AMD EPYC).", "Together these used 33 vCPU-minutes."]}}